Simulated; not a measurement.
{"formula": "NbNi14Sn", "space_group": "P4/mmm", "property": "Bader charges", "method": {"name": "r²SCAN, with Bader's analysis of the density", "program": "our DFT code", "known_error": "In our tests on over 100 crystals, our DFT code's and VASP's mean charges of an element differed by 0.01 e in the median, and by about 0.3 e at most, in perchlorates, where our DFT code's match a calculation with all the electrons."}, "notes": ["Sites are numbered by element in the order of the structure's list, and are given only where an element's atoms differ by 0.05 e or more.", "A Bader charge is not an oxidation state: in a salt it's usually smaller, and in an alloy it also counts how the atoms share the space.", "Our own script averages the atoms' charges, and gives any maximum of the density on a bond between two like atoms of a non-metal or metalloid to those atoms.", "Electrons between the atoms, as in an electride, count as an atom's unless the density has a maximum there.", "The values leave out spin–orbit coupling.", "The remaining notes are on the crystal's structure and ground state.", "r²SCAN can give a metal moments that are too large, or that the real one lacks, and can choose the wrong order."], "caution": "The crystal's structure or ground state is in some doubt; see the notes after the results.", "values": {"mean_charges_e": {"Nb": 1.24, "Ni": -0.13, "Sn": 0.61}, "charges_of_unlike_sites_e": {"Ni1": 0.07, "Ni2": 0.01, "Ni3": -0.02, "Ni4": -0.32, "Ni5": -0.16}, "mean_basin_volumes_Å3": {"Nb": 12.3, "Ni": 11.2, "Sn": 14.2}}, "structure": {"cell": {"a": 5.082, "c": 7.086}, "sites": [["Nb", "1a", 0, 0, 0], ["Ni", "1b", 0, 0, 0.5], ["Ni", "1d", 0.5, 0.5, 0.5], ["Ni", "2e", 0, 0.5, 0.5], ["Ni", "2f", 0, 0.5, 0], ["Ni", "8r", 0.2474, 0.2474, 0.2633], ["Sn", "1c", 0.5, 0.5, 0]], "relaxed_in": "r²SCAN", "starting_structure": "a calculated one from the Alexandria database"}, "ground_state": {"method": "r²SCAN", "program": "our DFT code", "energy_above_hull_meV_per_atom": 53, "magnetic_order": "ferromagnetic", "kind_of_order_is_decided_in_this_method": false}, "notes_on_the_results": {"notes": ["The remaining notes are on the crystal's structure and ground state.", "The magnetic order is undecided, since the lowest states are too close to rank with confidence.", "In its magnetic order, a distortion shifts atoms by up to 0.01 Å, which is averaged out in the structure that is given."]}, "run_times": {"this_property": ["Our DFT code, r²SCAN single point with Bader charges (16 atoms, 1,176 k-points, spin-polarised): 9.1 min on 16 vCPUs (Intel Xeon)."]}}